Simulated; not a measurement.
{"formula": "TlSbS2", "space_group": "P-1", "property": "the electronic and static permittivities, Born charges and optical vibrations at Γ", "method": {"name": "the dielectric response, starting from the crystal as relaxed in r²SCAN", "program": "our DFT code", "run_in": "r²SCAN", "as_run": ["Our DFT code calculated the response to a field and the vibrations at Γ by perturbation theory in r²SCAN, for the relaxed crystal."], "by_quantity": ["birefringence: r²SCAN, of the electrons alone, at long wavelengths; in size", "refractive index: r²SCAN, of the electrons alone, at long wavelengths"], "in_general": "Perturbation theory gives the electronic permittivity and, except in most magnets, the Born charges. Where it can't take the ground state's functional, another stands in. Harmonic vibrations give the ions' part. Against measurements, r²SCAN's electronic permittivity was typically 5% off (HSE06's 2%), at worst 31% high or 66% low, and the top frequency 3%. Across 120 crystals, r²SCAN's static permittivity was typically 4% off below 20, and 21% above. Our DFT code gives the electrons' response and force constants. A repeat uses VASP. Our own scripts take slopes where runs give only forces or Berry phases, impose symmetry and sum rules, find the modes, and apply Gonze and Lee's formulas."}, "notes": ["Our DFT code calculated the response to a field and the vibrations at Γ by perturbation theory in r²SCAN, for the relaxed crystal."], "structure": {"cell": {"a": 6.245, "b": 6.45, "c": 11.872, "alpha": 101.13, "beta": 97.42, "gamma": 104.02}, "sites": [["Tl", "2i", 0.0624, 0.3069, 0.1622], ["Tl", "2i", 0.4026, 0.7188, 0.5861], ["Sb", "2i", 0.0949, 0.2083, 0.6559], ["Sb", "2i", 0.4743, 0.791, 0.0952], ["S", "2i", 0.0855, 0.1815, 0.4059], ["S", "2i", 0.1273, 0.2057, 0.8792], ["S", "2i", 0.4866, 0.8165, 0.8631], ["S", "2i", 0.5059, 0.7862, 0.3255]], "relaxed_in": "r²SCAN", "starting_structure": "a measured one from the Crystallography Open Database"}, "values": {"electronic_permittivity": 8.39, "static_permittivity": 57.0, "refractive_index": 2.897, "birefringence": 0.625, "lowest_optical_vibration_at_Γ_in_cm⁻¹": 25, "highest_vibration_at_Γ_without_the_longitudinal_shift_in_cm⁻¹": 338, "highest_vibration_at_Γ_with_the_longitudinal_shift_in_cm⁻¹": 350}, "notes_on_the_results": {"notes": ["Electronic permittivity ε∞, with the ions held: principal values of 6.95, 7.58 and 10.64, with a mean of 8.39. Well below the gap and above the vibrations, the mean gives a refractive index of 2.897, and the birefringence is 0.625. Light that passes straight through the layers has indices of 2.749 and 3.262, which differ by 0.513.", "Born charges in e, as means over directions, with their range over an element's sites: Tl +2.17 to +2.18, Sb +3.17 to +3.35, S −2.85 to −2.60.", "Static permittivity, with the ions free and the cell held: principal values of 13.1, 18.7 and 139, with a mean of 57.0. For a field straight across the layers it is 13.1. Of the 48.6 that the ions add to the mean, 18.6 comes from the vibration at 25 cm⁻¹ (kinetic energy 49% Tl, 39% Sb and 13% S), 8.22 from that at 101 cm⁻¹ (68% S and 29% Sb) and 7.69 from that at 48 cm⁻¹ (48% Tl, 26% Sb and 26% S). The polar vibrations' mean frequency, weighted by what each adds and taken over inverse squares, is 36 cm⁻¹.", "Optical vibrations at Γ, without the longitudinal shift, run from 25 to 338 cm⁻¹, and number 45. The lowest one's kinetic energy is 49% Tl, 39% Sb and 13% S, and the highest one's 81% S and 19% Sb. With the field that a long polar wave brings, the highest frequency in any direction is 350 cm⁻¹."]}, "run_times": {"this_calculation": ["Our DFT code, r²SCAN DFPT Γ-point phonons, permittivity and Born charges with their ground state (16 atoms, 40 k-points, further k-points of its own for the field's response): 1.9 min on 16 vCPUs (AMD EPYC).", "Our DFT code, r²SCAN DFPT Γ-point phonons with their ground state (16 atoms, 160 k-points): 96 s on 16 vCPUs (AMD EPYC).", "Together these used 57 vCPU-minutes."]}}